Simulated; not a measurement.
{"formula": "BaZnF4", "space_group": "Cmc2_1", "property": "the elastic constants, and the bulk, shear and Young's moduli", "method": {"name": "small strains, starting from the crystal as relaxed in MS2", "program": "VASP 6.6.1", "run_in": "MS2", "as_run": ["VASP strained the relaxed crystal, in MS2."], "by_quantity": ["bulk modulus: MS2, Hill's mean"], "in_general": "The cell is strained slightly along each independent direction, its atoms are relaxed, and the elastic constants are read from the stresses, in the ground state's own method and magnetic order. The moduli are Hill's means for a dense polycrystal at 0 K. They say how a perfect crystal gives at first, and nothing of when it yields or breaks. Our DFT code, VASP or ABINIT gives the forces and stresses, and our own scripts fit the constants to them. Outside our DFT code they also relax the atoms, and they correct VASP's stress for its cutoff."}, "notes": ["VASP strained the relaxed crystal, in MS2."], "values": {"bulk_modulus_in_GPa": 59, "shear_modulus_in_GPa": 25, "Young's_modulus_in_GPa": 66}, "structure": {"cell": {"a": 4.211, "b": 14.5, "c": 5.827}, "sites": [["Ba", "4a", 0, 0.1466, 0], ["Zn", "4a", 0, 0.4124, 0.0387], ["F", "4a", 0, 0.0771, 0.5535], ["F", "4a", 0, 0.3014, 0.2392], ["F", "4a", 0, 0.3319, 0.768], ["F", "4a", 0, 0.4709, 0.3675]], "relaxed_in": "MS2", "starting_structure": "a measured one from the Crystallography Open Database"}, "notes_on_the_results": {"notes": ["Elastic constants in GPa (atoms relaxed under strains of about 1%, x along a and y in the plane of a and b): C₁₁ = 132, C₁₂ = 45.0, C₁₃ = 64.3, C₂₂ = 72.7, C₂₃ = 35.5, C₃₃ = 76.6, C₄₄ = 18.4, C₅₅ = 41.4, C₆₆ = 28.6.", "A polycrystal, by Hill's mean: bulk modulus 59.2 GPa, shear modulus 25.1 GPa, Young's modulus 66.0 GPa, Poisson's ratio 0.31."]}, "run_times": {"this_calculation": ["The learned potential PET-OMat, finite-difference Hessian to precondition DFT's relaxation, 7 runs (12 atoms): 11 to 18 s each on 4 vCPUs (AMD EPYC), summing to 1.7 min.", "VASP, MS2 relaxation in a fixed cell for the elastic constants, 7 runs (12 atoms, 135 k-points): from 3.8 min (2 steps) to 11 min (4 steps) on 16 vCPUs, summing to 65 min.", "Together these used 17 vCPU-hours."]}}